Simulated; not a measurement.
{"formula": "ZnFeAlO4", "space_group": "Imma", "property": "surface energy and band edges", "of": {"face": "(1 0 1)", "termination": "half a plane of Fe, with Zn at 0.59 Å beneath it as cut"}, "method": {"name": "r²SCAN+U (U = 2.5 eV on Fe) on a slab", "program": "dft"}, "notes": ["The cut leaves half of one plane on each side, and a face that ends in a whole plane can have very different values.", "The cut breaks 10.2 Fe–O (2.01 to 2.03 Å) and 6.8 Zn–O (1.98 Å) bonds per nm², for the two new faces together.", "With a U, the d or f electrons at a face may have several states, and no other was sought.", "The slab is bare and stoichiometric. A learned potential (PET-OMat) chose its cut and starting positions, from which r²SCAN+U relaxed it, with its middle held.", "The remaining notes are on the crystal's structure and ground state.", "In our tests on oxides, the gap in r²SCAN with a U missed measured ones by 0.5 eV on average, and was about as often too wide as too narrow.", "r²SCAN+U can choose the wrong magnetic order, or give one to a crystal that really has none."], "caution": "Some of these results are doubtful; see the notes after them.", "values": {"surface_energy_J_per_m2": null, "ionisation_energy_eV": null, "electron_affinity_eV": null}, "structure": {"cell": {"a": 5.88, "b": 5.791, "c": 8.305}, "sites": [["Zn", "4e", 0, 0.25, 0.6242], ["Fe", "4c", 0.25, 0.25, 0.25], ["Al", "4a", 0, 0, 0], ["O", "8h", 0, 0.0149, 0.2297], ["O", "8i", 0.2182, 0.25, 0.0064]], "relaxed_in": "r²SCAN+U (U = 2.5 eV on Fe)", "starting_structure": "a guess, made by putting other elements into another crystal's structure, and relaxing or resizing it with learned potentials", "slab": {"atoms": 140, "thickness_A": 24.0, "surface_cell": {"a": 5.79, "b": 10.18, "gamma": 90.0}}}, "ground_state": {"method": "r²SCAN+U", "program": "dft", "energy_above_hull_meV_per_atom": 13, "magnetic_order": "antiferromagnetic"}, "notes_on_the_results": {"notes": ["The slab, or the cell that it's set against, may not have kept the crystal's state of spins and orbitals, since the slab has under a quarter of that cell's gap. So its figures are unreliable, and none is given as a value."], "on_the_method": {"known_error": "None applies, since it gives no value."}}, "run_times": {"this_property": ["The learned potential PET-OMat, first guess at the structure, which DFT may not use (28 atoms): 9 s on 4 vCPUs (Intel Xeon).", "The learned potential PET-OMat, screening and relaxations of candidate slabs, 4 runs: from 67 s (at most 96 atoms, 1 face) to 11 min (at most 200 atoms, 6 faces) on 16 vCPUs, summing to 17 min.", "r²SCAN+U relaxation in a fixed cell, 6 runs (spin-polarised, cell with vacuum): from 76 s (56 atoms, 9 k-points, 6 steps) to 15 min (140 atoms, 12 k-points, 11 steps) on 16 vCPUs, summing to 29 min.", "r²SCAN+U single point, 18 runs (spin-polarised): from 29 s (28 atoms, 120 k-points) to 12 min (84 atoms, 100 k-points, cell with vacuum) on 16 vCPUs, summing to 80 min.", "r²SCAN+U single point, 3 runs (28 atoms, spin-polarised): from 32 s (54 k-points) to 41 s (48 k-points) on 4 vCPUs (Intel Xeon), summing to 1.9 min.", "r²SCAN+U single point with band energies, 3 runs (spin-polarised, cell with vacuum): from 7.3 min (84 atoms, 16 k-points, bands at 38 k-points) to 15 min (140 atoms, 15 k-points, bands at 18 k-points) on 16 vCPUs (Intel Xeon), summing to 34 min.", "r²SCAN+U single point with band energies (28 atoms, 24 k-points, bands at 1 k-point, spin-polarised): 22 s on 4 vCPUs (Intel Xeon).", "HSE06 single point, 4 runs (spin-polarised): from 39 s (28 atoms, 24 k-points) to 12 min (84 atoms, 6 k-points, cell with vacuum) on 16 vCPUs, summing to 16 min.", "Together these used 47 vCPU-hours.", "These runs were for 6 cuts of its faces together."]}}